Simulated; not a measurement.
{"formula": "YBiCu2O2S2", "space_group": "P4mm", "property": "refractive index and optical absorption", "method": {"name": "r²SCAN by independent particles, moved to HSE06's gap, without excitons, local fields, phonons or spin–orbit coupling", "program": "dft", "known_error": "In our tests on 54 crystals with direct gaps over 1.2 eV, it missed the refractive index measured below the gap by 3% on average, while Abbe numbers were about a quarter too high, and absorption near the edge was often only half the measured."}, "notes": ["If p, d or f levels of Bi form a band edge, spin–orbit coupling mixes them, which can shrink the spread between polarisations.", "The onsets share the error of HSE06's gap. In our tests on 56 compounds of Tl, Pb or Bi, HSE06 without spin–orbit coupling missed the measured gap by 0.5 eV on average, and was usually too wide.", "The remaining notes are on the crystal's structure and ground state.", "r²SCAN binds monovalent Cu in oxides too weakly against divalent Cu and the metal, by about 0.1 eV for each Cu atom in our test against measurement. So it makes Cu₂O unstable against CuO and Cu, though the real one is stable.", "r²SCAN puts Cu's and Ag's filled d levels too high, so such a compound's gap is typically 0.6 to 1.1 eV too narrow, and can close.", "With spin–orbit coupling a gap in r²SCAN is usually too narrow, so it needn't be nearer the real one than the gap without."], "caution": "Some of these results are doubtful; see the notes after them.", "values": {"refractive_index_at_long_wavelengths": 2.77, "electronic_permittivity": 7.68, "refractive_index_at_589_nm": 3.05, "refractive_index_at_589_nm_by_polarisation": {"across c": 3.08, "along c": 3.0}, "birefringence_at_long_wavelengths": 0.073, "birefringence_at_589_nm": 0.079, "abbe_number": null, "onset_of_direct_absorption_at_1_per_μm_eV": 1.85, "onset_above_band_gap_eV": 0.09, "onset_of_direct_absorption_at_10_per_μm_eV": 2.9, "direct_absorption_at_589_nm_per_μm": 2.4, "efficiency_of_an_ideal_solar_cell_0.5_μm_thick_by_direct_absorption_percent": 23.3}, "structure": {"cell": {"a": 3.826, "c": 8.506}, "sites": [["Y", "1a", 0, 0, 0], ["Bi", "1b", 0.5, 0.5, 0.285], ["Cu", "2c", 0.5, 0, 0.6555], ["O", "2c", 0.5, 0, 0.1411], ["S", "1a", 0, 0, 0.4923], ["S", "1b", 0.5, 0.5, 0.8301]], "relaxed_in": "r²SCAN", "starting_structure": "a calculated one from the Open Quantum Materials Database"}, "ground_state": {"method": "r²SCAN", "program": "dft", "energy_above_hull_meV_per_atom": 25, "magnetic_order": "none"}, "notes_on_the_results": {"notes": ["Every transition is moved up by 0.68 eV, which makes the least direct gap 1.81 eV, as in HSE06. The band gap in HSE06 is 1.76 eV, and without phonons nothing is absorbed between the two.", "The transition across r²SCAN's least direct gap, at Z, is allowed: its Kane energy 2|p|²/m is 1.20 eV, as a mean over polarisations (1.8 across c and 0.00 along c). That is summed over the 2 transitions within about 0.03 eV of the lowest.", "Some polarisation reaches 1 per μm at 1.83 eV, and at 2.34 eV all of them do, a spread of 0.51 eV. By axis, it is first reached at 1.83 eV across c and 2.34 eV along c.", "Up to 9 eV, the mean ε₂, smoothed, has peaks of 9.4 at 4.8 eV and 12 at 7.1 eV.", "Light of 589 nm lies above the direct gap, so the index there is the real part of a complex one, which we haven't tested and which can change fast with the wavelength. The mean index rises by 0.1609 from 656 to 486 nm, for an Abbe number of 12.7, which doesn't count, since the crystal absorbs at or near those wavelengths.", "Sunlight (AM1.5G) offers 20.9 mA/cm² above the band gap of 1.76 eV, of which a film 500 nm thick on a mirror, with no reflection at its front, absorbs 17.4 by direct transitions. With only the radiative loss of a perfect absorber with that gap, a film's efficiency would be 23.3%.", "Spin–orbit coupling, which is left out, narrows the least direct gap by 0.29 eV, and may move the onsets by as much. The absorption at 589 nm could then be much stronger."]}, "run_times": {"this_property": ["HSE06 single point with band energies (8 atoms, 128 k-points, bands at 1 k-point): 19 s on 16 vCPUs (AMD EPYC).", "r²SCAN single point with independent-particle optics, 2 runs (8 atoms, 128 k-points): 12 s (1 k-point for the optics, 17 empty bands) and 98 s (32 empty bands) on 4 vCPUs (AMD EPYC).", "Together these used 12 vCPU-minutes."]}}